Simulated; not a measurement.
{"series": "A free film of cubic (fluorite, Fm-3m) CeO2 with (110) faces, 8 layers of cations thick, at its crystal's own lattice, with n × (H2O taken up) on each face of the cell", "what_changes": "the number n", "about": "These values are gathered from the members' own records, and the series may have further members that aren't given here. A pair of members is compared in the methods that have both. The methods disagree on it if two put it in opposite orders, each by more than any stated margin, and it's otherwise too close to tell if one is within that margin. Signs are counted likewise. A percentage is null where the mean size is within the margin. Agreement between methods doesn't show that they're right.", "quantities": [{"quantity": "the mean surface energy of its two faces, against free H2O at 0 K, in J/m²", "methods_and_checks": ["Single points, in VASP unless another code is named, on r²SCAN+rVV10 structures that the learned potential PET-MAD searched, at 0 K with static nuclei. One-shot HSE06 is HSE06's energy and levels on r²SCAN+rVV10's orbitals, without self-consistency. r²SCAN+rVV10's adsorption energies of water, with no vibrations, against 10 heats measured on oxides' powders: 39% off on average (our mark is 25%), and 10 are too large in size; the changes between them are 59% off (mark 50%), and 26 of 33 go the right way. This missed our marks. r²SCAN+rVV10's adsorption energies of water and ammonia, with no vibrations, against 6 from thermal desorption off single faces of TiO2 and MgO: 24% off on average (our mark is 25%), and 5 are too large in size; the changes between them are 40% off (mark 50%), and 6 of 6 go the right way. This met our marks. r²SCAN+rVV10's surface energies with water, against 7 measured on powders: 62% off on average (our mark is 25%), and 0 are too large in size; the changes between them are 92% off (mark 50%), and 13 of 17 go the right way. This missed our marks. A search with twice the effort, from another seed, found a lower form, by over 0.02 J/m², in 3 of 34 films with an ending or moved ions that keep their phase. The largest gain was 0.09 J/m², or 8% of their mean surface energy. The records give the forms so found, but a film with no such start may have missed as much."], "members": [{"member": "n = 1", "r²SCAN+rVV10": 0.995, "r²SCAN": 0.811, "PBEsol": 0.789, "LDA": 0.892, "one-shot HSE06": 0.74}, {"member": "n = 2", "r²SCAN+rVV10": 0.542, "r²SCAN": 0.401, "PBEsol": 0.376, "LDA": 0.36, "one-shot HSE06": 0.375}, {"member": "n = 4", "r²SCAN+rVV10": -0.236, "r²SCAN": -0.254, "PBEsol": -0.24, "LDA": -0.56, "one-shot HSE06": -0.125}, {"member": "n = 6", "note": "Some of its molecules are on no cation, and its levels depend on how those are turned, so they aren't compared.", "r²SCAN+rVV10": -0.815, "r²SCAN": -0.753, "PBEsol": -0.82, "LDA": -1.407, "one-shot HSE06": -0.533}], "agreement": {"margin": 0.02, "all methods": {"on_each_member's_sign": {"agree": 4, "disagree": 0}, "on_each_pair's_order": {"agree": 6, "disagree": 0}}, "r²SCAN against r²SCAN+rVV10": {"on_each_member's_sign": {"agree": 4, "disagree": 0}, "on_each_pair's_order": {"agree": 6, "disagree": 0}, "mean_difference": -0.0703, "mean_absolute_difference_as_percent_of_the_mean_size": 15.6, "mean_absolute_difference_in_changes_between_members_as_percent_of_their_mean_size": 13.9}, "PBEsol against r²SCAN+rVV10": {"on_each_member's_sign": {"agree": 4, "disagree": 0}, "on_each_pair's_order": {"agree": 6, "disagree": 0}, "mean_difference": -0.0953, "mean_absolute_difference_as_percent_of_the_mean_size": 14.7, "mean_absolute_difference_in_changes_between_members_as_percent_of_their_mean_size": 12.4}, "LDA against r²SCAN+rVV10": {"on_each_member's_sign": {"agree": 4, "disagree": 0}, "on_each_pair's_order": {"agree": 6, "disagree": 0}, "mean_difference": -0.3, "mean_absolute_difference_as_percent_of_the_mean_size": 46.4, "mean_absolute_difference_in_changes_between_members_as_percent_of_their_mean_size": 25.9}, "one-shot HSE06 against r²SCAN+rVV10": {"on_each_member's_sign": {"agree": 4, "disagree": 0}, "on_each_pair's_order": {"agree": 6, "disagree": 0}, "mean_difference": -0.00725, "mean_absolute_difference_as_percent_of_the_mean_size": 31.5, "mean_absolute_difference_in_changes_between_members_as_percent_of_their_mean_size": 30.4}}}, {"quantity": "the film's energy over the compound's usual crystal, against free H2O at 0 K, in meV per cation", "methods_and_checks": ["Single points, in VASP unless another code is named, on r²SCAN+rVV10 structures that the learned potential PET-MAD searched, at 0 K with static nuclei. One-shot HSE06 is HSE06's energy and levels on r²SCAN+rVV10's orbitals, without self-consistency. r²SCAN+rVV10's adsorption energies of water, with no vibrations, against 10 heats measured on oxides' powders: 39% off on average (our mark is 25%), and 10 are too large in size; the changes between them are 59% off (mark 50%), and 26 of 33 go the right way. This missed our marks. r²SCAN+rVV10's adsorption energies of water and ammonia, with no vibrations, against 6 from thermal desorption off single faces of TiO2 and MgO: 24% off on average (our mark is 25%), and 5 are too large in size; the changes between them are 40% off (mark 50%), and 6 of 6 go the right way. This met our marks. r²SCAN+rVV10's surface energies with water, against 7 measured on powders: 62% off on average (our mark is 25%), and 0 are too large in size; the changes between them are 92% off (mark 50%), and 13 of 17 go the right way. This missed our marks. A search with twice the effort, from another seed, found a lower form, by over 0.02 J/m², in 3 of 34 films with an ending or moved ions that keep their phase. The largest gain was 0.09 J/m², or 8% of their mean surface energy. The records give the forms so found, but a film with no such start may have missed as much."], "members": [{"member": "n = 1", "r²SCAN+rVV10": 323.5, "r²SCAN": 263.5, "PBEsol": 256.5, "LDA": 289.8, "one-shot HSE06": 240.6}, {"member": "n = 2", "r²SCAN+rVV10": 176.1, "r²SCAN": 130.4, "PBEsol": 122.0, "LDA": 116.8, "one-shot HSE06": 121.8}, {"member": "n = 4", "r²SCAN+rVV10": -76.8, "r²SCAN": -82.4, "PBEsol": -78.0, "LDA": -181.9, "one-shot HSE06": -40.6}, {"member": "n = 6", "note": "Some of its molecules are on no cation, and its levels depend on how those are turned, so they aren't compared.", "r²SCAN+rVV10": -264.8, "r²SCAN": -244.8, "PBEsol": -266.5, "LDA": -457.3, "one-shot HSE06": -173.2}], "agreement": {"margin": 3.0, "all methods": {"on_each_member's_sign": {"agree": 4, "disagree": 0}, "on_each_pair's_order": {"agree": 6, "disagree": 0}}, "r²SCAN against r²SCAN+rVV10": {"on_each_member's_sign": {"agree": 4, "disagree": 0}, "on_each_pair's_order": {"agree": 6, "disagree": 0}, "mean_difference": -22.8, "mean_absolute_difference_as_percent_of_the_mean_size": 15.6, "mean_absolute_difference_in_changes_between_members_as_percent_of_their_mean_size": 13.9}, "PBEsol against r²SCAN+rVV10": {"on_each_member's_sign": {"agree": 4, "disagree": 0}, "on_each_pair's_order": {"agree": 6, "disagree": 0}, "mean_difference": -31.0, "mean_absolute_difference_as_percent_of_the_mean_size": 14.7, "mean_absolute_difference_in_changes_between_members_as_percent_of_their_mean_size": 12.4}, "LDA against r²SCAN+rVV10": {"on_each_member's_sign": {"agree": 4, "disagree": 0}, "on_each_pair's_order": {"agree": 6, "disagree": 0}, "mean_difference": -97.7, "mean_absolute_difference_as_percent_of_the_mean_size": 46.4, "mean_absolute_difference_in_changes_between_members_as_percent_of_their_mean_size": 25.9}, "one-shot HSE06 against r²SCAN+rVV10": {"on_each_member's_sign": {"agree": 4, "disagree": 0}, "on_each_pair's_order": {"agree": 6, "disagree": 0}, "mean_difference": -2.35, "mean_absolute_difference_as_percent_of_the_mean_size": 31.5, "mean_absolute_difference_in_changes_between_members_as_percent_of_their_mean_size": 30.4}}}, {"quantity": "the film's gap, in eV", "methods_and_checks": ["Single points, in VASP unless another code is named, on r²SCAN+rVV10 structures that the learned potential PET-MAD searched, at 0 K with static nuclei. One-shot HSE06 is HSE06's energy and levels on r²SCAN+rVV10's orbitals, without self-consistency. The crystals' ionisation energies in HSE06, one-shot or self-consistent, against 9 from photoemission on oxides and GaN: 7% off on average (our mark is 10%), and 3 are too large in size; the changes between them are 71% off (mark 50%), and 24 of 27 go the right way. This missed our marks. A search with twice the effort, from another seed, found a lower form, by over 0.02 J/m², in 3 of 34 films with an ending or moved ions that keep their phase. The largest gain was 0.09 J/m², or 8% of their mean surface energy. The records give the forms so found, but a film with no such start may have missed as much. With hydrogen on the faces, the levels depend on which of several nearly tied arrangements is lowest. In 33 of our first 94 watered films with several forms, those within 0.1 eV of each other differed by over 0.5 eV in the vacuum's step, and by up to 1.9 eV, or 30% of an ionisation energy. One-shot gaps are wider than self-consistent ones by 10% in TiO2, 32% in CeO2, and within 5% of them in our other compounds that had both."], "members": [{"member": "n = 1", "r²SCAN+rVV10": 2.05, "one-shot HSE06": 4.35}, {"member": "n = 2", "r²SCAN+rVV10": 2.07, "one-shot HSE06": 4.37}, {"member": "n = 4", "r²SCAN+rVV10": 2.18, "one-shot HSE06": 4.48}, {"member": "n = 6", "note": "Some of its molecules are on no cation, and its levels depend on how those are turned, so they aren't compared."}], "agreement": {"margin": 0.05, "one-shot HSE06 against r²SCAN+rVV10": {"on_each_member's_sign": {"agree": 3, "disagree": 0}, "on_each_pair's_order": {"agree": 2, "disagree": 0, "too_close_to_tell": 1}, "mean_difference": 2.3, "mean_absolute_difference_as_percent_of_the_mean_size": 109.5, "mean_absolute_difference_in_changes_between_members_as_percent_of_their_mean_size": 0.0}}}, {"quantity": "the crystal's ionisation energy through the film's faces, as their mean, in eV", "methods_and_checks": ["Single points, in VASP unless another code is named, on r²SCAN+rVV10 structures that the learned potential PET-MAD searched, at 0 K with static nuclei. One-shot HSE06 is HSE06's energy and levels on r²SCAN+rVV10's orbitals, without self-consistency. The crystals' ionisation energies in HSE06, one-shot or self-consistent, against 9 from photoemission on oxides and GaN: 7% off on average (our mark is 10%), and 3 are too large in size; the changes between them are 71% off (mark 50%), and 24 of 27 go the right way. This missed our marks. A search with twice the effort, from another seed, found a lower form, by over 0.02 J/m², in 3 of 34 films with an ending or moved ions that keep their phase. The largest gain was 0.09 J/m², or 8% of their mean surface energy. The records give the forms so found, but a film with no such start may have missed as much. With hydrogen on the faces, the levels depend on which of several nearly tied arrangements is lowest. In 33 of our first 94 watered films with several forms, those within 0.1 eV of each other differed by over 0.5 eV in the vacuum's step, and by up to 1.9 eV, or 30% of an ionisation energy. One-shot gaps are wider than self-consistent ones by 10% in TiO2, 32% in CeO2, and within 5% of them in our other compounds that had both."], "members": [{"member": "n = 1", "r²SCAN+rVV10": 6.38, "one-shot HSE06": 6.91}, {"member": "n = 2", "r²SCAN+rVV10": 5.77, "one-shot HSE06": 6.3}, {"member": "n = 4", "r²SCAN+rVV10": 6.67, "one-shot HSE06": 7.21}, {"member": "n = 6", "note": "Some of its molecules are on no cation, and its levels depend on how those are turned, so they aren't compared."}], "agreement": {"margin": 0.05, "one-shot HSE06 against r²SCAN+rVV10": {"on_each_member's_sign": {"agree": 3, "disagree": 0}, "on_each_pair's_order": {"agree": 3, "disagree": 0}, "mean_difference": 0.533, "mean_absolute_difference_as_percent_of_the_mean_size": 8.5, "mean_absolute_difference_in_changes_between_members_as_percent_of_their_mean_size": 1.1}}}, {"quantity": "the energy of the change from the bare film, against free H2O at 0 K, in eV for each (H2O taken up)", "methods_and_checks": ["Single points, in VASP unless another code is named, on r²SCAN+rVV10 structures that the learned potential PET-MAD searched, at 0 K with static nuclei. One-shot HSE06 is HSE06's energy and levels on r²SCAN+rVV10's orbitals, without self-consistency. r²SCAN+rVV10's adsorption energies of water, with no vibrations, against 10 heats measured on oxides' powders: 39% off on average (our mark is 25%), and 10 are too large in size; the changes between them are 59% off (mark 50%), and 26 of 33 go the right way. This missed our marks. r²SCAN+rVV10's adsorption energies of water and ammonia, with no vibrations, against 6 from thermal desorption off single faces of TiO2 and MgO: 24% off on average (our mark is 25%), and 5 are too large in size; the changes between them are 40% off (mark 50%), and 6 of 6 go the right way. This met our marks. r²SCAN+rVV10's surface energies with water, against 7 measured on powders: 62% off on average (our mark is 25%), and 0 are too large in size; the changes between them are 92% off (mark 50%), and 13 of 17 go the right way. This missed our marks. A search with twice the effort, from another seed, found a lower form, by over 0.02 J/m², in 3 of 34 films with an ending or moved ions that keep their phase. The largest gain was 0.09 J/m², or 8% of their mean surface energy. The records give the forms so found, but a film with no such start may have missed as much."], "members": [{"member": "n = 1", "r²SCAN+rVV10": -1.142, "r²SCAN": -1.056, "PBEsol": -0.948, "LDA": -1.168, "one-shot HSE06": -1.097}, {"member": "n = 2", "r²SCAN+rVV10": -1.16, "r²SCAN": -1.061, "PBEsol": -1.012, "LDA": -1.276, "one-shot HSE06": -1.024}, {"member": "n = 4", "r²SCAN+rVV10": -1.086, "r²SCAN": -0.956, "PBEsol": -0.906, "LDA": -1.235, "one-shot HSE06": -0.837}, {"member": "n = 6", "note": "Some of its molecules are on no cation, and its levels depend on how those are turned, so they aren't compared.", "r²SCAN+rVV10": -0.975, "r²SCAN": -0.854, "PBEsol": -0.855, "LDA": -1.191, "one-shot HSE06": -0.735}], "agreement": {"margin": 0.03, "all methods": {"on_each_member's_sign": {"agree": 4, "disagree": 0}, "on_each_pair's_order": {"agree": 3, "disagree": 2, "too_close_to_tell": 1}}, "r²SCAN against r²SCAN+rVV10": {"on_each_member's_sign": {"agree": 4, "disagree": 0}, "on_each_pair's_order": {"agree": 5, "disagree": 0, "too_close_to_tell": 1}, "mean_difference": 0.109, "mean_absolute_difference_as_percent_of_the_mean_size": 10.0, "mean_absolute_difference_in_changes_between_members_as_percent_of_their_mean_size": 25.2}, "PBEsol against r²SCAN+rVV10": {"on_each_member's_sign": {"agree": 4, "disagree": 0}, "on_each_pair's_order": {"agree": 5, "disagree": 0, "too_close_to_tell": 1}, "mean_difference": 0.16, "mean_absolute_difference_as_percent_of_the_mean_size": 14.7, "mean_absolute_difference_in_changes_between_members_as_percent_of_their_mean_size": 41.6}, "LDA against r²SCAN+rVV10": {"on_each_member's_sign": {"agree": 4, "disagree": 0}, "on_each_pair's_order": {"agree": 3, "disagree": 1, "too_close_to_tell": 2}, "mean_difference": -0.127, "mean_absolute_difference_as_percent_of_the_mean_size": 11.6, "mean_absolute_difference_in_changes_between_members_as_percent_of_their_mean_size": 98.7}, "one-shot HSE06 against r²SCAN+rVV10": {"on_each_member's_sign": {"agree": 4, "disagree": 0}, "on_each_pair's_order": {"agree": 5, "disagree": 0, "too_close_to_tell": 1}, "mean_difference": 0.167, "mean_absolute_difference_as_percent_of_the_mean_size": 15.4, "mean_absolute_difference_in_changes_between_members_as_percent_of_their_mean_size": 117.2}}}, {"quantity": "the mean surface stress, in N/m", "methods_and_checks": ["Single points, in VASP unless another code is named, on r²SCAN+rVV10 structures that the learned potential PET-MAD searched, at 0 K with static nuclei. One-shot HSE06 is HSE06's energy and levels on r²SCAN+rVV10's orbitals, without self-consistency. It hasn't been checked against measurements. A search with twice the effort, from another seed, found a lower form, by over 0.02 J/m², in 3 of 34 films with an ending or moved ions that keep their phase. The largest gain was 0.09 J/m², or 8% of their mean surface energy. The records give the forms so found, but a film with no such start may have missed as much."], "members": [{"member": "n = 1", "r²SCAN+rVV10": 0.82}, {"member": "n = 2", "r²SCAN+rVV10": 0.88}, {"member": "n = 4", "r²SCAN+rVV10": 0.9}, {"member": "n = 6", "note": "Some of its molecules are on no cation, and its levels depend on how those are turned, so they aren't compared.", "r²SCAN+rVV10": -0.05}]}]}